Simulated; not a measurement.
{"formula": "Tl2CdMnCl6", "space_group": "R-3", "property": "effective masses", "method": {"name": "r²SCAN+U+rVV10 without spin–orbit coupling or phonons, as the bare bands' conductivity masses, averaged over each edge's carriers at 300 K", "program": "The DFT code and BoltzTraP2 26.3.1", "known_error": "We have no test on magnets, whose masses depend strongly on the functional and the U."}, "notes": ["A carrier's mass is the harmonic mean over directions.", "The distance to the next band is the least at one k-point, among the states within 0.1 eV of the edge.", "The masses are averaged over magnetic domains.", "The moments are held in their order, which a real crystal may have lost at 300 K. Another order, even of nearly the same energy, can halve or double a heavy mass.", "These masses can depend strongly on the U, and with the same U two codes differed by a quarter in one of our tests. Real carriers in such a crystal may hop as small polarons, which are left out.", "The remaining notes are on the crystal's structure and ground state.", "In our tests on five chlorides and bromides, the gap in r²SCAN with a U was up to 1.5 eV too narrow.", "r²SCAN+U+rVV10 can choose the wrong magnetic order, or give one to a crystal that really has none."], "structure": {"cell": {"a": 7.205, "c": 17.186}, "sites": [["Tl", "6c", 0, 0, 0.2513], ["Cd", "3a", 0, 0, 0], ["Mn", "3b", 0, 0, 0.5], ["Cl", "18f", 0.0072, 0.4468, 0.2491]], "relaxed_in": "r²SCAN+U+rVV10 (U = 1.7 eV on Mn)", "starting_structure": "a calculated one from the Alexandria database"}, "values": {"electron_mass_mₑ": 0.51, "electron_masses_by_direction_mₑ": {"in the ab plane": 0.54, "along c": 0.45}, "electron_density_of_states_mass_mₑ": 0.5, "effective_density_of_conduction_states_at_300_K_per_cm3": 8.9e+18, "distance_to_the_next_conduction_band_of_its_spin_eV": 0.78, "hole_mass_mₑ": 0.85, "hole_masses_by_direction_mₑ": {"in the ab plane": 0.86, "along c": 0.82}, "hole_density_of_states_mass_mₑ": 1.8, "effective_density_of_valence_states_at_300_K_per_cm3": 5.9e+19, "distance_to_the_next_valence_band_of_its_spin_eV": 0.4}, "ground_state": {"method": "r²SCAN+U+rVV10", "program": "dft", "energy_above_hull_meV_per_atom": 25, "magnetic_order": "antiferromagnetic"}, "notes_on_the_results": {"notes": ["The magnetic cell is twice as large as the crystal's primitive cell. That folds the bands, so the next band can be the same one, brought from another wavevector."]}, "run_times": {"this_property": ["r²SCAN+U+rVV10 single point with band energies, 7 runs (20 atoms, 108 k-points, spin-polarised): from 19 s (bands at 1 k-point) to 2.4 min (bands at 290 k-points) on 16 vCPUs, summing to 7.4 min.", "BoltzTraP2, band interpolation and Boltzmann transport (20 atoms, 6 bands, 641 irreducible k-points): 21 s on 4 vCPUs (Intel Xeon).", "Together these used 2.0 vCPU-hours."]}}